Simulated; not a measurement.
{"formula": "BaAuZnGa2", "space_group": "I-4m2", "property": "plasma frequency and Fermi velocity", "method": {"name": "r²SCAN", "program": "The DFT code and BoltzTraP2 26.3.1", "known_error": "In our tests on 28 metals, its plasma frequencies missed the measured ones by 13% in the median and were mostly too high, most of all in the magnets Fe and FeSn, at 1.7 and 2.6 times the measured."}, "notes": ["BoltzTraP2 interpolated the bands from 180 irreducible k-points. The sums over the Fermi surface are at 300 K, without spin–orbit coupling. The plasma frequency is Drude's, unscreened. All electrons are taken to have one mean free path λ, which isn't calculated. Correlations that make electrons heavier are left out."], "structure": {"cell": {"a": 4.626, "c": 10.508}, "sites": [["Ba", "2a", 0, 0, 0], ["Au", "2c", 0, 0.5, 0.25], ["Zn", "2d", 0, 0.5, 0.75], ["Ga", "4e", 0, 0, 0.3722]], "relaxed_in": "r²SCAN", "starting_structure": "a calculated one from the Alexandria database"}, "values": {"plasma_frequency_eV": 4.86, "rms_fermi_velocity_1e5_m_per_s": 6.05, "resistivity_times_mean_free_path_1e-16_ohm_m2": 14.4, "lowest_plasma_frequency_eV": 4.65, "highest_plasma_frequency_eV": 4.96, "resistivity_times_mean_free_path_along_best_axis_1e-16_ohm_m2": 13.0, "resistivity_times_mean_free_path_along_worst_axis_1e-16_ohm_m2": 18.4}, "ground_state": {"method": "r²SCAN", "program": "dft", "energy_above_hull_meV_per_atom": 63, "magnetic_order": "none"}, "notes_on_the_results": {"notes": ["The plasma frequency is 4.96 eV in the ab plane and 4.65 along c, with a root mean square of 4.86. On their own k-mesh, these sums have 0.56 states per eV and atom at the Fermi level.", "The resistivity times λ is 13.0 × 10⁻¹⁶ Ω m² in the ab plane and 18.4 along c, with a harmonic mean of 14.4."]}, "run_times": {"this_property": ["r²SCAN single point with band energies, 3 runs (5 atoms, 400 k-points): from 15 s (bands at 66 k-points) to 40 s (bands at 320 k-points) on 4 vCPUs (AMD EPYC), summing to 81 s.", "BoltzTraP2, band interpolation and Boltzmann transport, 2 runs (5 atoms, 4 bands): 9 s (66 irreducible k-points) and 9 s (180 irreducible k-points) on 4 vCPUs (AMD EPYC).", "Together these used 6.6 vCPU-minutes."]}}